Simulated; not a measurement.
{"series": "Guests making the same hops into vacancies of amorphous Ta₅₀C₂₅N₂₅, in which only the guest changes", "guest": "Si", "host": "amorphous Ta₅₀C₂₅N₂₅", "what": "One Si atom on a site of Ta, hopping into a vacancy of that site's element beside it. A real glass needn't diffuse by vacancies, which can close up, above all when it's warm.", "method": "Plane-wave PAW DFT in our DFT code, in neutral cells at the host's own lattice, with a Gaussian smearing of 0.1 eV and no vibrational terms. r²SCAN relaxed the atoms to about 0.025 eV/Å, and ran climbing-image elastic bands to 0.06, at the one k-point (¼, ¼, ¼) and without the program's default test that a top has only one unstable direction. Its energies are single points with a search for lower electronic states, on a shifted 2×2×2 mesh, with a smooth cutoff centred on 510 eV, and are extrapolated to no smearing. PBEsol and RPBE have the same structures, scaled to the host's volume in that functional, with no relaxation or search of their own, so a very low barrier can come out negative. They start from r²SCAN's state, or for a foreign guest from V to Ni afresh, with a moment on it.", "search": "The learned potential PET-MAD-S 1.6 tried 24 random vacancies, each with up to three of its nearest like atoms. 22 stayed open at both ends of a hop with a barrier, and each took its easiest such hop. r²SCAN ran 12 of them for the host's own atom, and these are among those that it confirmed. So they aren't a fair sample of all its sites, and probably favour that atom over a guest. A guest starts from that atom's band. The potential also relaxed three bowed paths for it, and r²SCAN ran the lowest that went another way, if that was about as low. Other neighbours' hops, and the vacancy's way back round the guest, weren't tried.", "definitions": "The substitution energy is that of exchanging a host atom for the guest, with both elements as reservoirs. It and the binding count from any lower state to which the host relaxed once its atom was put back (host_settled_by_eV). A vacancy's formation energy is against its own element too. The binding is positive where the guest makes the vacancy cheaper to form. The barrier is the path's top over its start. The activation over the host's own atom is the guest's barrier, less that atom's on the same hop and less the binding. An element's reference is its crystal, relaxed in each functional: diamond-type Si; body-centred cubic Ta. A rate is (kT/h) exp(−barrier/kT), with that prefactor assumed, for a guest that is already at the start. It ignores the hop back, and so is no rate of diffusion. Neighbours lie within 0.45 Å of the sum of the two covalent radii. Charges and volumes are Bader's, and are null where the program warned of unstable basins at or beside the guest, and for Be, whose charges proved erratic. Moments are Hirshfeld's, and in a host that is otherwise no magnet a small one on the cell alone may be an artefact. atoms_near lists those within 3.6 Å of the guest, by their x, y and z from it in Å. band is at the one k-point, and gives each image's distance of the guest from its start in Å, and its energy in eV. Of the other bands, an unfinished one was usually stopped as too high, so its top is no saddle, and one to no well ends under 0.05 eV below its top. band's_warnings are the program's own codes. estimated_change_at_a_relaxed_volume_eV comes from the pressures and the bulk modulus, and isn't included in any value.", "lab_check": "This sort of host hasn't been checked. In metallic glasses, changes between guests in the main method's mean activation over the host's own atom missed those in measured activation energies of diffusion by 105% of their size.", "known_errors": "Sites differ, and one guest's barriers in one host scatter by a median 60% of their mean. A missed path leaves a barrier too high. Twice as many bowed paths from another seed moved 48 barriers by a mean of 0.000 eV (0.0% of their mean size). Going from the one k-point to the mesh moved 1309 barriers of voids and vacancies by a mean of 0.05 eV (5% of their mean size), and a 3×3×3 mesh then moved 16 voids' barriers by a mean of 0.02 eV (1% of their mean size). VASP's r²SCAN, on the same structures, differed from 23 barriers by a mean of 0.005 eV (0.5% of their mean size). The test of a top's order left 13 voids' barriers unchanged, 12 of them in metallic glasses. Three more, in trial cells of nitrides, gave no comparison, as the repeat found a lower start. No larger cell was tried.", "the_host": {"cells": "3 periodic cells with no surface, chosen from four or five for a low energy and no strong Bragg peak, though so small a cell can be partly ordered or demixed. Learned potentials quenched them from the melt (NEP89, under 1 GPa, at about 800 K/ps; PET-MAD-S 1.6 at about 400 K/ps), with springs to keep hot anions from pairing. The learned PET-MAD-S 1.6 annealed each briefly and kept whichever of 370 or more local disturbances, swaps of unlike atoms among them, lowered it, and r²SCAN relaxed it to about zero stress. Such a glass can still settle further, and a deposited film can be more porous, less pure or crystalline.", "atoms_in_a_cell": {"C": 28, "N": 28, "Ta": 56}, "in_r²SCAN_without_spin": {"density_g_cm3": 13.26, "one_cell's_rough_bulk_modulus_GPa": 240, "states_at_the_Fermi_level_per_eV_and_atom": 0.29, "mean_Bader_charges_e": {"C": -1.75, "N": -1.7, "Ta": 1.73}}}, "over_the_hops": {"on_Ta_sites": {"substitution_energy_eV": {"count": 4, "mean": {"r²SCAN": 2.19, "PBEsol": 2.04, "RPBE": 2.04}, "r²SCAN's_range": [1.7, 2.64], "r²SCAN's_standard_error": 0.26, "methods'_agreement_beyond_0.05_eV": {"on_each_member's_sign": {"agree": 4, "disagree": 0}, "on_each_pair's_order": {"agree": 5, "disagree": 0, "too_close_to_tell": 1}}}, "activation_over_the_host's_own_atom_eV": {"count": 2, "mean": {"PBEsol": -1.29, "RPBE": -1.15}, "r²SCAN's_range": [-1.7], "r²SCAN's_standard_error": 0.47, "methods'_agreement_beyond_0.05_eV": {"on_each_member's_sign": {"agree": 2, "disagree": 0}, "on_each_pair's_order": {"agree": 1, "disagree": 0}}}}}, "hops": [{"hop": 1, "cell": 1, "between_sites_of": "Ta", "substitution_energy_eV": {"r²SCAN": 1.7, "PBEsol": 1.5, "RPBE": 1.59}, "activation_over_the_host's_own_atom_eV": {"r²SCAN": -1.7, "PBEsol": -1.86, "RPBE": -1.59}, "barrier_of_the_host's_own_atom_eV": {"r²SCAN": 1.54, "PBEsol": 1.58, "RPBE": 1.54}, "vacancy's_formation_energy_with_no_guest_eV": {"r²SCAN": 2.7, "PBEsol": 3.16, "RPBE": 2.43}, "in_r²SCAN": {"with_no_vacancy": {"distance_from_the_site_Å": 0.2, "neighbours": {"C": {"count": 2, "shortest_Å": 1.94, "mean_Å": 1.97}, "Ta": {"count": 7, "shortest_Å": 2.67, "mean_Å": 2.86}}, "charge_e": 0.81, "volume_Å³": 12.4, "moment_μB": 0.0}, "at_the_start": {"neighbours": {"C": {"count": 2, "shortest_Å": 1.9, "mean_Å": 1.9}, "Ta": {"count": 4, "shortest_Å": 2.66, "mean_Å": 2.9}}, "charge_e": 1.13, "volume_Å³": 14.8, "moment_μB": 0.0, "atoms_near": "C -0.65 -0.88 -1.55; C -0.22 1.88 0.24; Ta 0.72 0.90 2.40; Ta -0.14 -2.64 -0.58; Ta 0.72 -1.98 2.11; C -2.98 -1.09 0.43; Ta -0.87 0.64 -3.07; N 1.72 -2.83 0.30; Ta -2.51 0.07 2.22; N 2.86 -0.30 -2.00; Ta -1.62 2.80 1.45; C 0.44 2.10 -2.86; N -2.47 1.67 -1.99"}, "at_the_top": {"neighbours": {"C": {"count": 3, "shortest_Å": 1.94, "mean_Å": 2.0}, "Ta": {"count": 4, "shortest_Å": 2.71, "mean_Å": 3.06}}, "charge_e": 1.84, "volume_Å³": 11.5, "moment_μB": 0.0, "atoms_near": "C -0.81 1.35 1.14; C -1.19 -1.41 -0.75; C -0.02 1.29 -1.59; N 2.14 -0.88 -0.99; Ta -1.48 0.06 -2.26; Ta -1.60 2.63 -0.58; Ta 0.14 0.26 3.19; Ta -0.72 -3.11 0.31; N 2.22 2.36 0.23; Ta 0.80 2.99 1.49; N -3.08 1.14 -1.17; Ta 2.61 -2.37 0.25"}, "moving_most_across_the_top": "N, 2.5 Å from the guest", "at_the_end": {"neighbours": {"C": {"count": 2, "shortest_Å": 1.89, "mean_Å": 1.96}, "N": {"count": 2, "shortest_Å": 1.79, "mean_Å": 1.81}, "Ta": {"count": 4, "shortest_Å": 3.0, "mean_Å": 3.11}}, "charge_e": 2.82, "volume_Å³": 5.5, "moment_μB": 0.0}, "jump_Å": 2.27, "neighbours_left_behind": 4, "other_atoms_that_moved_over_1_Å": [], "band": [[0.0, 0.0], [0.4, 0.12], [0.8, 0.29], [1.1, 0.35], [1.2, 0.42], [1.5, 0.07], [1.8, 0.39], [2.3, -0.4]], "moved_with_spin": false, "rise_in_the_cell's_pressure_from_start_to_top_GPa": -1.04, "estimated_change_at_a_relaxed_volume_eV": {"barrier": -0.03}}}, {"hop": 2, "cell": 2, "between_sites_of": "Ta", "substitution_energy_eV": {"PBEsol": 2.45, "RPBE": 2.38}, "activation_over_the_host's_own_atom_eV": {"PBEsol": -0.72, "RPBE": -0.7}, "barrier_of_the_host's_own_atom_eV": {"r²SCAN": 1.11, "PBEsol": 1.12, "RPBE": 0.91}, "vacancy's_formation_energy_with_no_guest_eV": {"r²SCAN": 2.4, "PBEsol": 2.93, "RPBE": 2.15}, "in_r²SCAN": {"with_no_vacancy": {"distance_from_the_site_Å": 0.5, "neighbours": {"C": {"count": 1, "shortest_Å": 2.2, "mean_Å": 2.2}, "N": {"count": 2, "shortest_Å": 1.87, "mean_Å": 1.88}, "Ta": {"count": 6, "shortest_Å": 2.56, "mean_Å": 2.84}}, "charge_e": 1.14, "volume_Å³": 10.8, "moment_μB": 0.0}, "at_the_start": {"neighbours": {"C": {"count": 2, "shortest_Å": 1.91, "mean_Å": 1.93}, "Ta": {"count": 5, "shortest_Å": 2.7, "mean_Å": 2.96}}, "charge_e": 1.25, "volume_Å³": 13.2, "moment_μB": 0.0, "atoms_near": "C 0.52 1.04 1.52; C 0.28 1.11 -1.57; Ta -0.15 2.69 0.13; N -2.37 -1.07 -0.90; C 0.99 -1.85 -1.88; Ta -0.77 -2.58 -1.00; Ta -1.85 0.75 2.08; N -2.06 -1.25 1.74; C 1.19 2.29 -1.62; Ta -2.74 0.96 -1.13; C 0.31 -3.11 0.74; Ta -0.25 -0.56 -3.16; Ta 1.47 -0.09 3.05"}, "at_the_top": {"neighbours": {"C": {"count": 3, "shortest_Å": 1.9, "mean_Å": 2.03}, "Ta": {"count": 4, "shortest_Å": 2.76, "mean_Å": 3.03}}, "charge_e": 1.62, "volume_Å³": 12.2, "moment_μB": 0.0, "atoms_near": "C -0.02 1.18 -1.49; C 0.29 1.06 1.57; C 0.65 -1.56 -1.52; Ta -0.44 2.72 0.22; N -2.55 -1.08 -0.84; C 0.91 2.34 -1.57; Ta -2.09 0.77 2.13; Ta -1.09 -2.73 -0.98; Ta -0.57 -0.55 -3.07; C 0.01 -3.07 0.82; N -2.32 -1.22 1.82; Ta -2.97 0.95 -1.03; Ta 1.21 -0.07 3.14"}, "moving_most_across_the_top": "C, 2.3 Å from the guest", "at_the_end": {"neighbours": {"C": {"count": 3, "shortest_Å": 1.84, "mean_Å": 1.87}, "Ta": {"count": 4, "shortest_Å": 2.79, "mean_Å": 2.99}}, "charge_e": 2.21, "volume_Å³": 10.3, "moment_μB": 0.0}, "jump_Å": 1.97, "neighbours_left_behind": 5, "other_atoms_that_moved_over_1_Å": [], "band": [[0.0, 0.0], [0.3, 0.26], [0.6, -0.03], [0.9, 0.09], [1.3, 0.11], [1.7, -0.28], [2.0, -0.48]], "other_bands'_tops_eV": ["0.26"], "moved_with_spin": false, "rise_in_the_cell's_pressure_from_start_to_top_GPa": -0.56, "estimated_change_at_a_relaxed_volume_eV": {"barrier": 0.01}}}, {"hop": 3, "cell": 2, "between_sites_of": "Ta", "no_barrier": "The guest hardly rests at its start, as its path rises by under 0.05 eV, on the band or in the single points.", "no_binding": "The pair falls from its start with hardly any barrier, so that is no resting place.", "substitution_energy_eV": {"r²SCAN": 2.64, "PBEsol": 2.45, "RPBE": 2.48}, "barrier_of_the_host's_own_atom_eV": {"r²SCAN": 0.99, "PBEsol": 0.83, "RPBE": 0.94}, "vacancy's_formation_energy_with_no_guest_eV": {"r²SCAN": 2.45, "PBEsol": 3.0, "RPBE": 2.22}, "in_r²SCAN": {"with_no_vacancy": {"distance_from_the_site_Å": 0.7, "neighbours": {"C": {"count": 2, "shortest_Å": 1.8, "mean_Å": 1.86}, "N": {"count": 1, "shortest_Å": 1.93, "mean_Å": 1.93}, "Ta": {"count": 7, "shortest_Å": 2.47, "mean_Å": 2.89}}, "charge_e": 1.88, "volume_Å³": 7.7, "moment_μB": 0.0}, "at_the_start": {"neighbours": {"C": {"count": 2, "shortest_Å": 1.91, "mean_Å": 1.92}, "N": {"count": 1, "shortest_Å": 1.82, "mean_Å": 1.82}, "Ta": {"count": 5, "shortest_Å": 2.8, "mean_Å": 3.04}}, "charge_e": 2.06, "volume_Å³": 9.2, "moment_μB": 0.0, "atoms_near": "N 1.20 0.54 1.26; C -1.08 -0.23 -1.56; C -1.30 0.49 1.32; C 1.73 0.65 -1.79; Ta -2.75 -0.49 -0.15; Ta -0.11 -0.55 2.85; Ta 2.67 1.64 -0.14; Ta 2.49 -1.03 1.68; Ta 2.74 -1.21 -1.10; Ta -1.02 -2.54 -1.81; Ta 0.62 -0.59 -3.17; Ta 0.81 -3.21 0.19; C -2.75 0.65 1.75; C 1.20 -2.48 -1.93; N 1.01 -2.37 2.20"}}}, {"hop": 4, "cell": 3, "between_sites_of": "Ta", "no_binding": "The guest's places with and without the vacancy are 1.2 Å apart, so the difference between two sites might count as binding.", "substitution_energy_eV": {"r²SCAN": 1.78, "PBEsol": 1.78, "RPBE": 1.72}, "barrier_of_the_host's_own_atom_eV": {"r²SCAN": 1.76, "PBEsol": 1.78, "RPBE": 1.61}, "vacancy's_formation_energy_with_no_guest_eV": {"PBEsol": 3.62, "RPBE": 2.88}, "in_r²SCAN": {"with_no_vacancy": {"distance_from_the_site_Å": 0.6, "neighbours": {"N": {"count": 4, "shortest_Å": 1.73, "mean_Å": 1.75}, "Ta": {"count": 4, "shortest_Å": 2.77, "mean_Å": 2.89}}, "charge_e": 3.12, "volume_Å³": 3.3, "moment_μB": 0.0}, "at_the_start": {"neighbours": {"C": {"count": 1, "shortest_Å": 1.84, "mean_Å": 1.84}, "N": {"count": 3, "shortest_Å": 1.75, "mean_Å": 1.79}, "Ta": {"count": 2, "shortest_Å": 2.77, "mean_Å": 3.0}}, "charge_e": 3.08, "volume_Å³": 3.8, "moment_μB": 0.0}, "at_the_top": {"neighbours": {"C": {"count": 1, "shortest_Å": 1.79, "mean_Å": 1.79}, "N": {"count": 2, "shortest_Å": 1.71, "mean_Å": 1.72}, "Ta": {"count": 2, "shortest_Å": 2.79, "mean_Å": 3.0}}, "charge_e": 2.91, "volume_Å³": 4.8, "moment_μB": 0.0, "atoms_near": "N -0.83 -1.47 -0.29; N 1.64 -0.39 0.36; C -1.03 1.19 0.85; N -0.03 1.35 -1.98; Ta -0.24 2.76 -0.32; N 1.52 -1.55 -2.26; Ta -2.87 -1.30 -0.68; Ta 1.91 -2.43 1.21; Ta -0.31 -2.66 -2.01; Ta 3.19 -0.44 -1.03; Ta -1.17 -3.03 1.07; N -1.86 -1.14 -2.67; Ta 2.89 0.32 1.98; C 1.61 -1.11 2.94; N -3.41 0.59 -0.88"}, "moving_most_across_the_top": "N, 2.4 Å from the guest", "at_the_end": {"neighbours": {"C": {"count": 1, "shortest_Å": 1.83, "mean_Å": 1.83}, "N": {"count": 3, "shortest_Å": 1.75, "mean_Å": 1.78}, "Ta": {"count": 3, "shortest_Å": 2.92, "mean_Å": 3.04}}, "charge_e": 3.07, "volume_Å³": 3.8, "moment_μB": 0.0}, "jump_Å": 1.33, "neighbours_left_behind": 2, "other_atoms_that_moved_over_1_Å": ["N 1.7"], "band": [[0.0, 0.0], [0.2, 0.25], [0.6, 0.07], [0.5, -0.59], [0.6, -0.53], [1.1, -0.46], [1.3, -0.92]], "other_bands'_tops_eV": ["0.25"], "moved_with_spin": false, "rise_in_the_cell's_pressure_from_start_to_top_GPa": -0.07, "estimated_change_at_a_relaxed_volume_eV": {"barrier": 0.0}}, "notes_on_the_results": {"doubts": ["At the end, a host atom lies over 1 Å from its place in the hop of the host's own atom."]}}], "run_times": ["r²SCAN relaxations and elastic bands in our DFT code, for a hop into a vacancy, 4 runs (111 atoms): 32 to 45 s each on one H200.", "searches for lower electronic states, and single points in r²SCAN, PBEsol and RPBE, in our DFT code, 6 runs (111 to 112 atoms): 37 to 116 s each on one H200.", "a search for paths on the learned potential PET-MAD-S 1.6, 4 runs (111 atoms): 369 to 488 s each on 4 vCPUs (AMD EPYC).", "r²SCAN relaxations and elastic bands in our DFT code, for a hop into a vacancy, 4 runs (111 atoms): 544 to 1,540 s each on 16 vCPUs (AMD EPYC, Intel Xeon 6975P-C).", "searches for lower electronic states, and single points in r²SCAN, PBEsol and RPBE, in our DFT code, 8 runs (111 to 112 atoms): 970 to 5,297 s each on 16 vCPUs (AMD EPYC, AMD EPYC 9755, Intel Xeon).", "r²SCAN relaxations in our DFT code, of a guest on the host's site, 4 runs (112 atoms): 191 to 533 s each on 8 vCPUs (AMD EPYC).", "r²SCAN relaxation of an element's crystal in our DFT code, 2 runs (1 to 2 atoms): 6 to 11 s each on 8 vCPUs (AMD EPYC).", "PBEsol relaxation of an element's crystal in our DFT code, 2 runs (1 to 2 atoms): 5 to 8 s each on 8 vCPUs (AMD EPYC).", "RPBE relaxation of an element's crystal in our DFT code, 2 runs (1 to 2 atoms): 6 to 9 s each on 8 vCPUs (AMD EPYC).", "searches for lower electronic states, and single points in r²SCAN, PBEsol and RPBE, in our DFT code (112 atoms): 44 s on one H100."]}